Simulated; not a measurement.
{"formula": "CeRu4Sb12", "space_group": "Im-3", "property": "Bader charges", "method": {"name": "r²SCAN, with Bader's analysis of the density", "program": "our DFT code", "known_error": "In our tests on over 100 crystals, our DFT code's and VASP's mean charges of an element differed by 0.01 e in the median, and by about 0.3 e at most, in perchlorates, where our DFT code's match a calculation with all the electrons."}, "notes": ["A Bader charge is not an oxidation state: in a salt it's usually smaller, and in an alloy it also counts how the atoms share the space.", "Our own script averages the atoms' charges, and gives any maximum of the density on a bond between two like atoms of a non-metal or metalloid to those atoms.", "Electrons between the atoms, as in an electride, count as an atom's unless the density has a maximum there.", "The values leave out spin–orbit coupling.", "The remaining notes are on the crystal's structure and ground state.", "r²SCAN leaves the 4f electron of trivalent Ce at the Fermi level, which can make an insulator a metal. A partly filled 4f shell has several states in r²SCAN, and a calculation can end in one that is up to 0.1 eV per atom above the lowest.", "r²SCAN can give a metal moments that are too large, or that the real one lacks, and can choose the wrong order."], "values": {"mean_charges_e": {"Ce": 1.56, "Ru": -0.54, "Sb": 0.05}, "mean_basin_volumes_Å3": {"Ce": 23.2, "Ru": 19.3, "Sb": 25.4}}, "structure": {"cell": {"a": 9.327}, "sites": [["Ce", "2a", 0, 0, 0], ["Ru", "8c", 0.25, 0.25, 0.25], ["Sb", "24g", 0, 0.1579, 0.3409]], "relaxed_in": "r²SCAN", "starting_structure": "a calculated one from the Materials Project"}, "ground_state": {"method": "r²SCAN", "program": "our DFT code", "energy_above_hull_meV_per_atom": 0, "magnetic_order": "antiferromagnetic"}, "run_times": {"this_property": ["Our DFT code, r²SCAN single point with Bader charges (34 atoms, 108 k-points, spin-polarised): 7.8 min on 16 vCPUs (AMD EPYC)."]}}